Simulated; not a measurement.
{"formula": "La2Mg6Ag", "space_group": "C2/m", "property": "electric field gradients and quadrupole couplings", "method": {"name": "r²SCAN", "program": "dft", "known_error": "In our tests on 74 crystals, 83 quadrupole couplings of various elements lay typically 10% from the measured ones, and within 25% four times in five, though small ones can be far off."}, "notes": ["The gradients are for atoms at rest. Vzz is the tensor's principal value of largest size. A coupling is the size of eQVzz/h, for the isotope's tabulated quadrupole moment Q (Stone, IAEA, INDC(NDS)-0833, 2021). A site's number counts its element's sites in the structure's order."], "caution": "Some of these results are doubtful; see the notes after them.", "structure": {"cell": {"a": 11.347, "b": 7.264, "c": 5.749, "beta": 99.22}, "sites": [["La", "4i", 0.3147, 0, 0.2062], ["Mg", "4i", 0.1433, 0, 0.6605], ["Mg", "8j", 0.0825, 0.2902, 0.2723], ["Ag", "2a", 0, 0, 0]], "relaxed_in": "r²SCAN", "starting_structure": "a calculated one from the Alexandria database"}, "values": {"sites": {"La": {"Vzz_1e21_V_per_m2": -5.73, "asymmetry": 0.47, "Vzz_axis": "towards a neighbouring Ag", "isotope": "139La", "quadrupole_coupling_size_MHz": 28.5, "highest_NQR_line_MHz": 5.98}, "Mg1": {"Vzz_1e21_V_per_m2": 0.83, "asymmetry": 0.55, "isotope": "25Mg", "quadrupole_coupling_size_MHz": 3.97, "highest_NQR_line_MHz": 1.13}, "Mg2": {"Vzz_1e21_V_per_m2": -0.86, "asymmetry": 0.32, "isotope": "25Mg", "quadrupole_coupling_size_MHz": 4.13, "highest_NQR_line_MHz": 1.22}, "Ag": {"Vzz_1e21_V_per_m2": -5.97, "asymmetry": 0.39}}}, "ground_state": {"method": "r²SCAN", "program": "dft", "energy_above_hull_meV_per_atom": 55, "magnetic_order": "none"}, "notes_on_the_results": {"notes": ["At Mg1, Mg2 and Ag, a coarser mesh of k-points may change the gradient by up to a quarter, or by 0.04 × 10²¹ V/m² where it is small."]}, "run_times": {"this_property": ["r²SCAN single point with electric field gradients, 2 runs (9 atoms): 22 s (864 k-points) and 30 s (1,728 k-points) on 16 vCPUs (AMD EPYC)."]}}